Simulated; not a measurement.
{"formula": "ZrTi2Fe4As4", "space_group": "Pm", "property": "relaxed structure and formation energy", "method": {"name": "r²SCAN", "program": "dft", "known_error": "On magnetic metals in our tests, it missed measured formation enthalpies by 0.08 eV per atom and volumes by 2% on average. Its competing phases and elements may have used any of our builds. Put on one zero, their energies agreed within 0.13 meV per atom in nine of ten, but about one magnetic run in fifty ended in another state."}, "notes": ["A learned potential took the relaxation's first steps, and DFT finished it. No distortion of lower symmetry was looked for, except any that an order of spins or orbitals brings, so the crystal may be unstable against one.", "The hull is built from a list of measured and predicted phases of these elements, in the same method. Most of those were relaxed by a learned potential and then loosely by DFT, which in a few left the potential's cell as it was.", "In our tests the cohesive energies of 22 transition metals missed by 0.4 eV per atom on average, and a compound carries its elements' errors in proportion.", "The states at the Fermi level are averaged over about 0.1 eV.", "A label such as Ti1 counts that element's sites, in the structure's order.", "Our list of phases has no other structure of this formula, so none was compared.", "r²SCAN puts the magnetic metals Cr, Fe and Co too low in energy beside many of their compounds, so one that has been made can seem unstable, most of all where that element is among its competing phases. In our tests, the formation energies of CoSb, Co₂P, Zr₂Co, HfCo₂, FeGe, FeSi and Cr₃Si lay about 0.1 to 0.2 eV per atom above measured ones, but those of Pt's alloys with Cr or Fe (CrPt₃, FePt, FePt₃ and Fe₃Pt) lay about as far below.", "r²SCAN can give a metal moments that are too large, or that the real one lacks, and can choose the wrong order."], "structure": {"cell": {"a": 6.356, "b": 3.627, "c": 7.518, "beta": 90.51}, "sites": [["Zr", "1a", 0, 0, 0], ["Ti", "1b", 0.1037, 0.5, 0.3475], ["Ti", "1b", 0.5935, 0.5, 0.497], ["Fe", "1a", 0.4148, 0, 0.2296], ["Fe", "1a", 0.9223, 0, 0.6243], ["Fe", "1b", 0.16, 0.5, 0.727], ["Fe", "1b", 0.6773, 0.5, 0.1223], ["As", "1a", 0.308, 0, 0.5488], ["As", "1a", 0.8006, 0, 0.32], ["As", "1b", 0.314, 0.5, 0.0294], ["As", "1b", 0.7636, 0.5, 0.8029]], "relaxed_in": "r²SCAN", "before_relaxation": {"source": "a calculated one from the Open Quantum Materials Database", "space_group": "Pm", "cell": {"a": 6.303, "b": 3.658, "c": 7.373, "beta": 90.04}, "sites": [["Zr", "1a", 0, 0, 0], ["Ti", "1b", 0.0899, 0.5, 0.3573], ["Ti", "1b", 0.5769, 0.5, 0.4979], ["Fe", "1a", 0.4034, 0, 0.2347], ["Fe", "1a", 0.9142, 0, 0.6268], ["Fe", "1b", 0.1488, 0.5, 0.7244], ["Fe", "1b", 0.6736, 0.5, 0.129], ["As", "1a", 0.2991, 0, 0.5584], ["As", "1a", 0.7876, 0, 0.3211], ["As", "1b", 0.3152, 0.5, 0.0332], ["As", "1b", 0.7561, 0.5, 0.8061]]}}, "values": {"formation_energy_eV_per_atom": -0.588, "energy_above_hull_meV_per_atom": 65, "cohesive_energy_eV_per_atom": 4.7, "band_gap_eV": 0.0, "states_at_fermi_level_per_eV_per_atom": 0.4, "unenhanced_sommerfeld_coefficient_mJ_per_K2_per_mol_of_atoms": 0.95, "density_g_per_cm3": 6.8, "volume_Å3_per_atom": 15.75, "magnetic_order": "antiferromagnetic", "kind_of_order_is_decided_in_this_method": true, "net_moment_μB_per_formula_unit": 0.0, "dimensions_of_bonding": 3, "is_polar": true, "nearest_neighbours_Å": {"Fe–As": 2.41, "Ti–As": 2.53, "Zr–As": 2.7}, "neighbours": {"Zr": "5 As (2 at 2.70, 1 at 2.73 and 2 at 2.77 Å), 6 Fe at 2.86 to 3.14 Å, 2 Ti at 3.24 Å and 2 Zr at 3.63 Å", "Ti1": "5 As (2 at 2.65, 2 at 2.69 and 1 at 2.75 Å), 6 Fe at 2.83 to 3.18 Å, 2 Zr at 3.24 Å and 2 Ti at 3.30 and 3.44 Å", "Ti2": "5 As (1 at 2.53, 2 at 2.60 and 2 at 2.61 Å), 6 Fe at 2.87 to 3.27 Å and 2 Ti at 3.30 and 3.44 Å", "Fe1 and Fe2": "4 As at 2.41 to 2.54 Å, 2 Fe at 2.48 to 2.60 Å, 4 Ti at 2.83 to 3.00 Å and 1 Zr at 2.86 to 3.14 Å", "Fe3": "4 As (2 at 2.45, 1 at 2.47 and 1 at 2.59 Å), 2 Fe at 2.48 Å, 1 Ti at 2.87 Å and 2 Zr at 2.93 Å [FeAs₄ tetrahedron, angles 96 to 120°]", "Fe4": "4 As (1 at 2.41 and 3 at 2.47 Å), 2 Fe at 2.60 Å, 2 Ti at 2.87 and 3.18 Å and 2 Zr at 2.89 Å", "As1": "4 Fe (2 at 2.45, 1 at 2.50 and 1 at 2.52 Å) and 4 Ti (2 at 2.60 and 2 at 2.69 Å)", "As2": "4 Fe (1 at 2.41, 2 at 2.47 and 1 at 2.54 Å), 4 Ti (2 at 2.61 and 2 at 2.65 Å) and 1 Zr at 2.73 Å", "As3": "4 Fe (1 at 2.41, 2 at 2.44 and 1 at 2.47 Å), 2 Zr at 2.70 Å and 1 Ti at 2.75 Å", "As4": "4 Fe (1 at 2.47, 2 at 2.48 and 1 at 2.59 Å), 1 Ti at 2.53 Å and 2 Zr at 2.77 Å"}, "lowest_mixture_of_other_formulas": [{"formula": "Fe14As", "space_group": "P-1", "share_of_atoms": 0.39, "formation_energy_eV_per_atom": -0.029, "structure_is_from": "our own calculations"}, {"formula": "TiAs", "space_group": "P6_3/mmc", "share_of_atoms": 0.364, "formation_energy_eV_per_atom": -1.06, "structure_is_from": "the Materials Project"}, {"formula": "ZrAs2", "space_group": "Pnma", "share_of_atoms": 0.195, "formation_energy_eV_per_atom": -0.959, "structure_is_from": "the Materials Project"}, {"formula": "ZrAs", "space_group": "P6_3/mmc", "share_of_atoms": 0.052, "formation_energy_eV_per_atom": -1.332, "structure_is_from": "the Materials Project"}], "energy_above_that_mixture_meV_per_atom": 65}, "notes_on_the_results": {"notes": ["Through its 5 As, Zr shares edges with 2 Zr, 2 Ti and 6 Fe, and corners with 4 Ti and 8 Fe. Through its 5 As, Ti1 shares edges with 2 Zr, 4 Ti and 6 Fe, and corners with 4 Ti (Ti–As–Ti 136 to 144°) and 8 Fe. Through its 5 As, Ti2 shares edges with 4 Ti and 6 Fe, and corners with 4 Zr, 4 Ti (Ti–As–Ti 136 to 144°) and 8 Fe. Through their 4 As, Fe1 and Fe2 each share edges with 1 Zr, 4 Ti and 2 Fe, and corners with 3 Zr, 2 Ti and 8 Fe (Fe–As–Fe 94 to 132°). Through its 4 As, Fe3 shares edges with 2 Zr, 2 Ti and 2 Fe, and corners with 6 Ti and 8 Fe (Fe–As–Fe 96 to 132°). Through its 4 As, Fe4 shares edges with 2 Zr, 2 Ti and 2 Fe, and corners with 2 Zr, 6 Ti and 8 Fe (Fe–As–Fe 95 to 132°).", "The formation energy is relative to ω-Zr (lower in r²SCAN than its usual form), ω-Ti (lower in r²SCAN than its usual form), ferromagnetic bcc Fe and black As (not its usual form)."]}, "run_times": {"relaxation_and_ground_state": ["The learned potential PET-OMat, first guess at the structure, which DFT may not use (11 atoms): 13 s on 4 vCPUs (AMD EPYC).", "r²SCAN single point (11 atoms, 60 k-points, spin-polarised): 57 s on 4 vCPUs (AMD EPYC).", "r²SCAN single point (11 atoms, 192 k-points, spin-polarised, light settings): 42 s on 16 vCPUs (AMD EPYC).", "r²SCAN relaxation, 3 runs (spin-polarised, 7 steps): from 46 s (11 atoms, 216 k-points) to 3.3 min (22 atoms, 108 k-points) on 16 vCPUs (AMD EPYC), summing to 5.2 min.", "r²SCAN single point (11 atoms, 192 k-points, light settings): 33 s on 4 vCPUs (Intel Xeon).", "r²SCAN single point, 42 runs (spin-polarised): from 11 s (11 atoms, 192 k-points, light settings) to 74 s (22 atoms, 90 k-points, light settings) on 16 vCPUs, summing to 20 min.", "r²SCAN single point with band energies (22 atoms, 256 k-points, bands at 193 k-points, spin-polarised): 2.7 min on 16 vCPUs (AMD EPYC).", "Together these used 7.8 vCPU-hours."]}}